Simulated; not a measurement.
{"formula": "Zn5Te4S", "space_group": "Imm2", "property": "relaxed structure and formation energy", "method": {"name": "r²SCAN+rVV10", "program": "dft", "known_error": "On compounds with a large volume per atom in our tests, it missed measured formation enthalpies by 0.06 eV per atom and volumes by 1.7% on average. Its competing phases and elements may have used any of our builds. Put on one zero, their energies agreed within 0.13 meV per atom in nine of ten, but about one magnetic run in fifty ended in another state."}, "notes": ["A learned potential took the relaxation's first steps, and DFT finished it. No distortion of lower symmetry was looked for, except any that an order of spins or orbitals brings, so the crystal may be unstable against one.", "The values with spin–orbit coupling rest on a further run, with no atom moved. All the others leave it out.", "The hull is built from a list of measured and predicted phases of these elements, in the same method. Most of those were relaxed by a learned potential and then loosely by DFT, which in a few left the potential's cell as it was.", "A label such as Zn1 counts that element's sites, in the structure's order.", "The formation energy is relative to hcp Zn, trigonal Te and orthorhombic S₈.", "Our list of phases has no other structure of this formula, so none was compared.", "The gap in r²SCAN+rVV10 is typically 20 to 30% too narrow, by our tests.", "With spin–orbit coupling a gap in r²SCAN+rVV10 is usually too narrow, so it needn't be nearer the real one than the gap without."], "values": {"formation_energy_eV_per_atom": -0.592, "energy_above_hull_meV_per_atom": 30, "cohesive_energy_eV_per_atom": 2.74, "band_gap_eV": 1.47, "gap_is_direct": false, "least_direct_gap_eV": 1.49, "density_g_per_cm3": 5.52, "volume_Å3_per_atom": 26.16, "magnetic_order": "none", "formation_energy_with_spin_orbit_eV_per_atom": -0.585, "band_gap_with_spin_orbit_eV": 1.31, "least_direct_gap_with_spin_orbit_eV": 1.31, "dimensions_of_bonding": 3, "is_polar": true, "nearest_neighbours_Å": {"Zn–S": 2.34, "Zn–Te": 2.61}, "neighbours": {"Zn1": "2 S at 2.43 Å and 2 Te at 2.64 Å [ZnS₂Te₂ tetrahedron, angles 99 to 120°]", "Zn2": "4 Te (3 at 2.61 and 1 at 2.63 Å) [ZnTe₄ tetrahedron, angles 106 to 115°]", "Zn3": "1 S at 2.34 Å and 3 Te (2 at 2.62 and 1 at 2.65 Å) [ZnSTe₃ tetrahedron, angles 106 to 114°]", "Te1": "4 Zn (2 at 2.62, 1 at 2.63 and 1 at 2.64 Å)", "Te2": "4 Zn (3 at 2.61 and 1 at 2.65 Å)", "S": "4 Zn (2 at 2.34 and 2 at 2.43 Å)"}, "shortest_distances_of_other_pairs_Å": {"Zn–Zn": 3.74}, "lowest_mixture_of_other_formulas": [{"formula": "ZnTe", "space_group": "F-43m", "share_of_atoms": 0.8, "formation_energy_eV_per_atom": -0.534, "structure_is_from": "the Materials Project"}, {"formula": "ZnS", "space_group": "F-43m", "share_of_atoms": 0.2, "formation_energy_eV_per_atom": -0.973, "structure_is_from": "the Materials Project"}], "energy_above_that_mixture_meV_per_atom": 30}, "structure": {"cell": {"a": 4.204, "b": 21.059, "c": 5.909}, "sites": [["Zn", "2a", 0, 0, 0], ["Zn", "4d", 0, 0.2007, 0.0522], ["Zn", "4d", 0, 0.4113, 0.0535], ["Te", "4d", 0, 0.0953, 0.2894], ["Te", "4d", 0, 0.3048, 0.2916], ["S", "2b", 0, 0.5, 0.2928]], "relaxed_in": "r²SCAN+rVV10", "before_relaxation": {"source": "a calculated one, made by putting other elements into a structure from the Materials Project or the Crystallography Open Database and relaxing it with the learned potential PET-OMat", "space_group": "Imm2", "cell": {"a": 4.269, "b": 21.337, "c": 6.036}, "sites": [["Zn", "2a", 0, 0, 0], ["Zn", "4d", 0, 0.2008, 0.0503], ["Zn", "4d", 0, 0.4111, 0.0512], ["Te", "4d", 0, 0.0953, 0.2878], ["Te", "4d", 0, 0.3047, 0.2908], ["S", "2b", 0, 0.5, 0.2897]]}}, "notes_on_the_results": {"notes": ["Through its 2 Te and 2 S, Zn1 shares corners with 12 Zn (Zn–S/Te–Zn 107 to 120°). Through its 4 Te, Zn2 shares corners with 12 Zn (Zn–Te–Zn 106 to 115°). Through its 3 Te and 1 S, Zn3 shares corners with 12 Zn (Zn–S/Te–Zn 106 to 115°).", "No moments survive from a start with parallel spins.", "The band gap is indirect, from the zone-boundary point k = (0, 1, 0) to Γ. At their nearest, the two edges' k-points lie 0.30 Å⁻¹ apart. The least direct gap lies at Γ. Here k is in the reciprocal axes of the conventional cell."]}, "run_times": {"relaxation_and_ground_state": ["The learned potential PET-MAD, first guess at the structure, which DFT may not use (10 atoms): 12 s on 4 vCPUs (AMD EPYC).", "r²SCAN+rVV10 single point, 3 runs (10 atoms): from 9 s (25 k-points) to 22 s (200 k-points) on 4 vCPUs (AMD EPYC), summing to 53 s.", "r²SCAN+rVV10 relaxation (10 atoms, 40 k-points, 5 steps): 21 s on 4 vCPUs (AMD EPYC).", "r²SCAN+rVV10 single point with band energies (10 atoms, 40 k-points, bands at 60 k-points): 13 s on 16 vCPUs (AMD EPYC).", "r²SCAN+rVV10 single point with band energies (10 atoms, 40 k-points, bands at 8 k-points): 13 s on 4 vCPUs (AMD EPYC).", "r²SCAN+rVV10+SOC single point with band energies, 2 runs (10 atoms, 25 k-points): 12 s (bands at 10 k-points) and 18 s (with a search for the band edges over many further k-points) on 16 vCPUs (AMD EPYC).", "Together these used 18 vCPU-minutes."]}}